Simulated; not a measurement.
{"formula": "Pb0.5Sc0.5Se", "space_group": "Fm-3m", "property": "random alloy", "of": {"alloy": "Pb1-xScxSe", "x": 0.5}, "method": {"name": "r²SCAN+rVV10 on a special quasirandom cell of 60 atoms, at 0 K and without the entropy of mixing", "program": "The DFT code, and icet 4.0 for the arrangement", "known_error": "We have no test on such alloys, and in our tests on eight alloys of two metals, the mixing energy missed the measured or fitted one by 17 meV per atom on average, and by 48 in Cu–Au."}, "notes": ["Those differ slightly, which adds to the error of any difference between the runs, and can by itself fail a check.", "Pb and Sc differ by an odd number of valence electrons. The cell has no spin and no defect to compensate that, where a real alloy may trap or compensate its carriers.", "Neither end member was found to have moments, and the cell was calculated without spin.", "The distances are means over each shared site's 6 nearest atoms in the structure that is given, and leave out any bond that the cell has formed since.", "Our list of phases has no other structure of this formula, so none was compared."], "caution": "Some of these results are doubtful; see the notes after them.", "values": {"mixing_energy_meV_per_atom": 27.9, "interaction_parameter_eV_per_shared_site": 0.223, "formation_energy_eV_per_atom": -1.223, "density_g_per_cm3": 6.39, "volume_Å3_per_atom": 26.63, "volume_above_vegards_law_percent": 12.5, "mean_lengths_of_the_given_structures_bonds_Å": {"Pb–Se": 3.55, "Sc–Se": 2.86}}, "structure": {"cell": {"a": 6.022}, "sites": [[{"Pb": 0.5, "Sc": 0.5}, "4a", 0, 0, 0], ["Se", "4b", 0.5, 0.5, 0.5]], "relaxed_in": "r²SCAN+rVV10", "starting_structure": "one between the relaxed PbSe and ScSe, both begun in the structure of PbSe, which is a measured one from the Crystallography Open Database"}, "ground_state": {"method": "r²SCAN+rVV10", "program": "dft", "energy_above_hull_meV_per_atom": 179}, "notes_on_the_results": {"notes": ["The cell didn't keep the structure that is given, since its atoms moved up to 2.3 Å from their sites and it was strained by 11%, so its values are those of a distorted form.", "The cell has no gap in r²SCAN+rVV10, so HSE06 wasn't run.", "Among measured and predicted phases the hull is of Sc2Se3 (Fddd), PbSe (Fm-3m) and Pb, and lies 151 meV per atom below the end members in this structure, from which the mixing energy is taken.", "The mixing energy takes the end members on the cell's own k-points, and would be 28.0 meV per atom with them on their usual meshes. In our tests on small cells of metals, the k-points left errors of up to 4 meV per atom in the mixing energy.", "The structure is the supercell's average, in PbSe's symmetry, and the atoms lie up to 2.26 Å from its sites. A learned potential took the relaxation's first steps, and DFT finished it.", "The formation energy is relative to hcp Sc (ferromagnetic in r²SCAN+rVV10, unlike the real metal; the moments lower it by about 40 meV per atom), fcc Pb and trigonal Se."]}, "run_times": {"this_property": ["r²SCAN+rVV10 single point, 13 runs: from 3 s (2 atoms, 6×6×6 k-mesh, spin-polarised) to 15 s (2 atoms, 1,920 k-points) on 4 vCPUs (AMD EPYC), summing to 86 s.", "r²SCAN+rVV10 single point (60 atoms, 64 k-points): 3.4 min on 16 vCPUs (AMD EPYC).", "r²SCAN+rVV10 relaxation, 7 runs (2 atoms): from 7 s (1,024 k-points, spin-polarised, 2 steps) to 12 s (8×8×8 k-mesh, spin-polarised, 8 steps) on 4 vCPUs (AMD EPYC), summing to 61 s.", "r²SCAN+rVV10 relaxation (60 atoms, 36 k-points, 2 steps): 2.4 min on 16 vCPUs (AMD EPYC).", "r²SCAN+rVV10 single point with band energies, 3 runs (2 atoms): from 3 s (7×7×7 k-mesh, bands at 73 k-points) to 6 s (10×10×10 k-mesh, bands at 177 k-points) on 4 vCPUs, summing to 12 s.", "r²SCAN+rVV10+SOC single point with band energies (2 atoms, 6×6×6 k-mesh, bands at 6 k-points): 4 s on 4 vCPUs (AMD EPYC 9R45).", "The learned potential PET-MAD, first guess at the structure, which DFT may not use (2 atoms): 12 s on 4 vCPUs (AMD EPYC).", "r²SCAN+rVV10 single point (2 atoms, 5×5×5 k-mesh, spin-polarised): 7 s on 4 vCPUs (AMD EPYC).", "The learned potential PET-MAD, relaxations of the shaken end members, with the choice of their supercell (60 atoms): 42 s on 4 vCPUs (AMD EPYC).", "icet and the learned potential PET-MAD, search for a special quasirandom structure, and its relaxation to start DFT from (60 atoms): 2.2 min on 4 vCPUs (AMD EPYC).", "r²SCAN+rVV10 relaxation, unconverged, 6 runs (60 atoms, 36 k-points): from 7.3 min to 9.8 min (both of those: 6 steps) on 16 vCPUs (AMD EPYC), summing to 52 min.", "Together these used 16 vCPU-hours.", "Of these, the runs added for a random alloy's supercell (methods run: r²SCAN+rVV10, a learned potential) used 16 vCPU-hours.", "A calculation may also rest on runs that weren't added for it.", "Its runs, timed or not, include those on its pure end members."]}}